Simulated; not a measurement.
{"formula": "Ca2SnSe3", "space_group": "Immm", "property": "dielectric response", "method": {"name": "r²SCAN perturbation theory for the field, and r²SCAN+rVV10 finite displacements for the vibrations, at 0 K", "program": "dft", "known_error": "In our tests against measurements, in r²SCAN, electronic permittivities of main-group and closed-shell compounds were typically 4% too high (65 crystals)."}, "notes": ["In our tests on crystals that have gaps under 1.5 eV and no Pb or Bi, the electronic permittivity was up to 40% off.", "The indices and the reflectance, at normal incidence, hold well below the gap and above the vibrations, and the polarisability is by Clausius and Mossotti's relation. A single permittivity is a mean over directions, and the single index and the reflectance follow from the mean electronic permittivity. The principal indices are listed lowest first, and the birefringence is their spread.", "Tensors have x along a and y in the plane of a and b, and a Born tensor is that of the atom at its site's listed position, with a row for each direction of the field. An element's sites are numbered in the structure's order.", "The listed frequencies are harmonic, at Γ and transverse, with each degenerate set given once, and a negative one is imaginary. Stability away from Γ wasn't calculated.", "The values leave out spin–orbit coupling.", "The remaining notes are on the crystal's structure and ground state.", "The gap in r²SCAN+rVV10 is typically 20 to 30% too narrow, by our tests."], "caution": "Some of these results are doubtful; see the notes after them.", "structure": {"cell": {"a": 4.2, "b": 5.942, "c": 12.692}, "sites": [["Ca", "4i", 0, 0, 0.3346], ["Sn", "2a", 0, 0, 0], ["Se", "2d", 0.5, 0, 0.5], ["Se", "4j", 0.5, 0, 0.1707]], "relaxed_in": "r²SCAN+rVV10", "starting_structure": "a calculated one from the Alexandria database"}, "values": {"static_permittivity": null, "electronic_permittivity": 9.13, "ionic_permittivity": null, "refractive_index": 3.02, "principal_refractive_indices": [2.678, 2.736, 3.566], "birefringence": 0.887, "reflectance_below_the_gap": 0.253, "electronic_polarisability_Å3_per_formula_unit": 27.6, "static_permittivity_tensor": null, "electronic_permittivity_tensor": [[7.49, 0, 0], [0, 12.7, 0], [0, 0, 7.17]], "born_charges_e": [{"site": "Ca", "mean": 2.3, "tensor": [[2.27, 0, 0], [0, 2.08, 0], [0, 0, 2.54]]}, {"site": "Sn", "mean": 4.59, "tensor": [[4.32, 0, 0], [0, 5.96, 0], [0, 0, 3.49]]}, {"site": "Se1", "mean": -3.55, "tensor": [[-2.19, 0, 0], [0, -6.15, 0], [0, 0, -2.31]]}, {"site": "Se2", "mean": -2.82, "tensor": [[-3.33, 0, 0], [0, -1.99, 0], [0, 0, -3.12]]}], "infrared_active_frequencies_cm-1": [-15, 52, 82, 108, 109, 134, 179, 182, 189], "permittivity_that_each_adds": null, "other_optical_frequencies_cm-1": [105, 116, 140, 168, 189, 206], "highest_polar_longitudinal_frequency_cm-1": 246}, "ground_state": {"method": "r²SCAN+rVV10", "program": "dft", "energy_above_hull_meV_per_atom": 39, "magnetic_order": "none"}, "notes_on_the_results": {"notes": ["The static permittivity is too unsure to count as a result. A polar vibration, at 15i cm⁻¹, is too near zero to tell whether the crystal would distort, since for such a vibration a real frequency under 20 cm⁻¹ can't be told from an imaginary one. From the electrons and the real vibrations alone, the static permittivity would be 39.8 along a, 16.5 along b and 19.3 along c, with a mean of 25.2. That leaves out a polar vibration that came out imaginary or at zero, so a real crystal's value may be far higher for a field along that vibration's dipole.", "The lowest optical vibration's kinetic energy is 66% Se and 34% Sn, and the highest one's 95% Ca.", "By site, the lowest vibration's kinetic energy is 65% Se1 and 34% Sn.", "The structure's symmetry forbids piezoelectricity."]}, "run_times": {"this_property": ["r²SCAN+rVV10 finite-difference Γ-point phonons with their ground state (6 atoms, 120 k-points): 31 s on 16 vCPUs (Intel Xeon).", "r²SCAN DFPT permittivity and Born charges with their ground state (6 atoms, 120 k-points, 540-point k-mesh for the density and further k-points of its own for the field's response): 21 s on 16 vCPUs (AMD EPYC).", "Together these used 14 vCPU-minutes."]}}